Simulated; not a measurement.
{"formula": "Ca2GaAl2", "space_group": "C2/m", "property": "optical response and colour of a metal", "method": {"name": "r²SCAN", "program": "dft", "known_error": "In our tests on 21 metals, its reflectance near 633 nm missed the measured one by 4 percentage points in the median, but by 19 to 28 in copper, TiN and AuAl₂, and in an earlier test by 38 in VN."}, "notes": ["The spectrum is that of independent particles, without local fields or spin–orbit coupling. The free electrons' damping isn't calculated, but taken as 0.1 eV. The transitions between bands are smeared by 0.1 eV, and their lifetimes, which would smooth peaks and dips, are left out.", "A reflectance is a flat surface's at normal incidence, and the colour is that of its mirror reflection in daylight. They and ε are means over polarisations. The film is free-standing and has that mean ε, and the sunlight is AM1.5G. The sphere is far smaller than the wavelength, and a value for a range is a mean over photon energy.", "The lowest plasmon is taken as the first energy at which ε₁ rises through zero with an ε₂ under 2, or under 5 if that zero is sharp. The strongest peak of energy loss can lie far higher. Over 8 eV ε₁ often grazes zero, so the plasmon can be many eV wide, and another zero could have counted. Its energy hasn't been tested against measurement."], "values": {"unscreened_plasma_energy_of_free_electrons_eV": 3.06, "least_unscreened_plasma_energy_over_polarisations_eV": 2.01, "polarisation_of_plasmon_and_onset": "in the direction in which the crystal conducts best", "lowest_plasmon_eV": 12.4, "interband_onset_eV": null, "reflectance_percent": {"450 nm": 59, "550 nm": 57, "633 nm": 54, "650 nm": 54}, "permittivity_at_633_nm": {"ε1": 2.0, "ε2": 22}, "interband_ε2": {"0.5 eV": 29, "0.75 eV": 22, "1 eV": 27, "1.25 eV": 26, "1.5 eV": 26, "2 eV": 22, "3 eV": 13, "5 eV": 4.4}, "colour_CIELAB": {"L*": 80, "a*": -2, "b*": -2, "C*": 3}, "sunlight_absorbed_by_an_opaque_piece_percent": 43, "daylight_through_a_10_nm_film_percent": 19, "width_of_hyperbolic_range_eV": 0.0, "absorption_of_a_small_sphere_in_water_um2_per_um3": {"400 to 700 nm": 15, "700 to 1350 nm": 4.9}, "mean_interband_ε2_from_800_to_2500_nm": 25}, "structure": {"cell": {"a": 10.948, "b": 4.458, "c": 11.125, "beta": 117.29}, "sites": [["Ca", "4i", 0.0071, 0, 0.3302], ["Ca", "4i", 0.1912, 0, 0.1104], ["Ga", "4i", 0.282, 0, 0.6583], ["Al", "4i", 0.3529, 0, 0.4483], ["Al", "4i", 0.4853, 0, 0.1134]], "relaxed_in": "r²SCAN", "starting_structure": "a calculated one from the Alexandria database"}, "ground_state": {"method": "r²SCAN", "program": "dft", "energy_above_hull_meV_per_atom": 47, "magnetic_order": "none"}, "notes_on_the_results": {"notes": ["The free electrons' plasma energy is 3.06 eV (4.0 along b, 2.8 at 45° from c and 2.0 at 18° from a). The plasmon is given for light polarised in the direction in which the crystal conducts best. That polarisation's ε₁ first rises through zero at 1.17 eV, but with an ε₂ of 19 that is too damped to count as a plasmon. The lowest zero that is sharp, or has little loss, is the plasmon at 12.40 eV.", "Up to 8 eV, the mean ε₂ of the transitions between bands has a local peak of 27 at 1.4 eV. For light polarised in the direction in which the crystal conducts best, the ε₂ of the transitions between bands is already over 1 at 0.3 eV, the lowest energy that is looked at, so no onset is given. A clear window, in which it stays under 1 just above the plasmon, is looked for only where the plasmon lies under 5 eV.", "At 633 nm, by axis, ε is −1.8 + 18i at 12° from c, 2.8 + 30i at 16° from a and 5.0 + 18i along b. Depending on the polarisation, the reflectance runs from 48 to 59%, a contrast of 11 points.", "The absorption of a small sphere of it in water has no strong, clear peak between 0.5 and 5 eV, but rises to 119 μm² per μm³ by 5 eV. The sphere's plasmon needs ε₁ near −3.5 and a small ε₂.", "From 1.42 eV to 2.42 eV, ε₁ is negative for one polarisation and positive for another, and that is the widest of several such stretches. But to count as hyperbolic it has to be larger in size than ε₂ in both, and no such range is 0.05 eV wide. Within that stretch it comes nearest at 1.76 eV, where ε is −4.5 + 22i at 3° from c and 4.5 + 19i along b."]}, "run_times": {"this_property": ["r²SCAN single point with independent-particle optics (10 atoms, 288 k-points, 144-point k-mesh for the optics, 128 bands, k·p interpolation between the k-points): 40 s on 16 vCPUs (AMD EPYC)."]}}